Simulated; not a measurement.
{"formula": "Zn2NCl", "space_group": "Pna2_1", "property": "Raman spectrum", "method": {"name": "harmonic modes at Γ, from force constants, Born charges and Raman tensors by perturbation theory in r²SCAN, with Placzek's formula for a powder's areas at 532 nm and 300 K, off resonance", "program": "The DFT code, with our own scripts for the modes, their symmetries and their areas", "known_error": "In our tests on 40 insulators, half of 110 measured Raman lines were met within 1.4%, and nine in ten within 7%; the line of largest area was the one that is measured strongest in 8 of 10 crystals (whose spectra we took from memory), and no efficiency was set against a measured one."}, "notes": ["Strongest means of largest area. Widths aren't calculated, and a narrow line may stand taller.", "A mode whose frequency is imaginary or zero has no Raman strength.", "Only a few kinds of bond are examined in naming a mode's motion, so it may also stretch others.", "A negative frequency is an imaginary one.", "Stability away from Γ wasn't calculated.", "The remaining notes are on the crystal's structure and ground state.", "The gap in r²SCAN is typically 20 to 30% too narrow, by our tests."], "caution": "Some of these results are doubtful; see the notes after them.", "structure": {"cell": {"a": 6.117, "b": 7.412, "c": 5.95}, "sites": [["Zn", "4a", 0.0169, 0.0263, 0], ["Zn", "4a", 0.1096, 0.6671, 0.1895], ["N", "4a", 0.082, 0.1288, 0.7237], ["Cl", "4a", 0.0856, 0.615, 0.733]], "relaxed_in": "r²SCAN", "starting_structure": "a calculated one from the Materials Project"}, "values": {"lines_allowed_by_symmetry": 45, "strongest_line_cm-1": 118, "strongest_line_percent_of_area": 24, "strongest_line_efficiency_1e-9_per_cm_per_sr": 150, "total_efficiency_1e-9_per_cm_per_sr": 630, "lines": [{"frequency_cm-1": -8, "symmetry": "A2", "area_percent_of_strongest": null, "kinetic_energy_and_motion": "Zn 96%"}, {"frequency_cm-1": 28, "symmetry": "A1", "area_percent_of_strongest": null, "kinetic_energy_and_motion": "Zn 98%"}, {"frequency_cm-1": 49, "symmetry": "A2", "area_percent_of_strongest": null, "kinetic_energy_and_motion": "Zn 94%"}, {"frequency_cm-1": 60, "symmetry": "B1", "area_percent_of_strongest": 2, "kinetic_energy_and_motion": "Zn 89%"}, {"frequency_cm-1": 61, "symmetry": "A1", "area_percent_of_strongest": 51, "kinetic_energy_and_motion": "Cl 67%, Zn 32%"}, {"frequency_cm-1": 72, "symmetry": "A2", "area_percent_of_strongest": 4, "kinetic_energy_and_motion": "Cl 79%, Zn 21%"}, {"frequency_cm-1": 74, "symmetry": "B2", "area_percent_of_strongest": 28, "kinetic_energy_and_motion": "Zn 93%"}, {"frequency_cm-1": 79, "symmetry": "B1", "area_percent_of_strongest": 11, "kinetic_energy_and_motion": "Zn 93%"}, {"frequency_cm-1": 92, "symmetry": "B2", "area_percent_of_strongest": 2, "kinetic_energy_and_motion": "Zn 96%"}, {"frequency_cm-1": 97, "symmetry": "A1", "area_percent_of_strongest": 44, "kinetic_energy_and_motion": "Cl 66%, Zn 29%"}, {"frequency_cm-1": 109, "symmetry": "B1", "area_percent_of_strongest": 16, "kinetic_energy_and_motion": "Cl 70%, Zn 30%"}, {"frequency_cm-1": 111, "symmetry": "A1", "area_percent_of_strongest": 41, "kinetic_energy_and_motion": "Zn 91%"}, {"frequency_cm-1": 113, "symmetry": "A2", "area_percent_of_strongest": "<1", "kinetic_energy_and_motion": "Zn 54%, Cl 43%"}, {"frequency_cm-1": 117, "symmetry": "B2", "area_percent_of_strongest": 25, "kinetic_energy_and_motion": "Cl 63%, Zn 36%"}, {"frequency_cm-1": 118, "symmetry": "A1", "area_percent_of_strongest": 100, "kinetic_energy_and_motion": "Zn 69%, Cl 30%"}, {"frequency_cm-1": 129, "symmetry": "B1", "area_percent_of_strongest": 1, "kinetic_energy_and_motion": "Zn 59%, Cl 40%"}, {"frequency_cm-1": 132, "symmetry": "A2", "area_percent_of_strongest": 7, "kinetic_energy_and_motion": "Cl 68%, Zn 30%"}, {"frequency_cm-1": 137, "symmetry": "B2", "area_percent_of_strongest": 3, "kinetic_energy_and_motion": "Zn 59%, Cl 40%"}, {"frequency_cm-1": 141, "symmetry": "A2", "area_percent_of_strongest": "<1", "kinetic_energy_and_motion": "Zn 84%, Cl 16%"}, {"frequency_cm-1": 149, "symmetry": "A1", "area_percent_of_strongest": 11, "kinetic_energy_and_motion": "Zn 72%, Cl 20%"}, {"frequency_cm-1": 151, "symmetry": "A2", "area_percent_of_strongest": "<1", "kinetic_energy_and_motion": "Zn 82%, N 17%"}, {"frequency_cm-1": 156, "symmetry": "B1", "area_percent_of_strongest": 2, "kinetic_energy_and_motion": "Cl 80%, Zn 19%"}, {"frequency_cm-1": 162, "symmetry": "B2", "area_percent_of_strongest": 5, "kinetic_energy_and_motion": "Cl 80%, Zn 20%"}, {"frequency_cm-1": 180, "symmetry": "B1", "area_percent_of_strongest": "<1", "kinetic_energy_and_motion": "Zn 73%, Cl 21%"}, {"frequency_cm-1": 181, "symmetry": "B2", "area_percent_of_strongest": "<1", "kinetic_energy_and_motion": "Zn 51%, Cl 46%"}, {"frequency_cm-1": 183, "symmetry": "A1", "area_percent_of_strongest": "<1", "kinetic_energy_and_motion": "Zn 79%"}, {"frequency_cm-1": 188, "symmetry": "A2", "area_percent_of_strongest": 6, "kinetic_energy_and_motion": "Cl 82%, Zn 17%"}, {"frequency_cm-1": 189, "symmetry": "B2", "area_percent_of_strongest": 1, "kinetic_energy_and_motion": "Zn 53%, Cl 41%"}, {"frequency_cm-1": 196, "symmetry": "A1", "area_percent_of_strongest": 17, "kinetic_energy_and_motion": "Cl 79%, Zn 21%"}, {"frequency_cm-1": 204, "symmetry": "B1", "area_percent_of_strongest": 1, "kinetic_energy_and_motion": "Cl 52%, Zn 47%"}, {"frequency_cm-1": 258, "symmetry": "A2", "area_percent_of_strongest": "<1", "kinetic_energy_and_motion": "Zn 89%"}, {"frequency_cm-1": 276, "symmetry": "B1", "area_percent_of_strongest": "<1", "kinetic_energy_and_motion": "Zn 83%, N 16%"}, {"frequency_cm-1": 349, "symmetry": "B2", "area_percent_of_strongest": "<1", "kinetic_energy_and_motion": "Zn 97%"}, {"frequency_cm-1": 582, "symmetry": "A2", "area_percent_of_strongest": 4, "kinetic_energy_and_motion": "N 92%; stretches Zn–N"}, {"frequency_cm-1": 587, "symmetry": "A1", "area_percent_of_strongest": 23, "kinetic_energy_and_motion": "N 98%; stretches Zn–N"}, {"frequency_cm-1": 601, "symmetry": "B2", "area_percent_of_strongest": "<1", "kinetic_energy_and_motion": "N 91%; stretches Zn–N"}, {"frequency_cm-1": 629, "symmetry": "A1", "area_percent_of_strongest": 7, "kinetic_energy_and_motion": "N 85%, Zn 15%; stretches Zn–N"}, {"frequency_cm-1": 640, "symmetry": "B1", "area_percent_of_strongest": "<1", "kinetic_energy_and_motion": "N 89%; stretches Zn–N"}, {"frequency_cm-1": 645, "symmetry": "B2", "area_percent_of_strongest": 3, "kinetic_energy_and_motion": "N 100%; stretches Zn–N"}, {"frequency_cm-1": 654, "symmetry": "A2", "area_percent_of_strongest": "<1", "kinetic_energy_and_motion": "N 96%; stretches Zn–N"}, {"frequency_cm-1": 654, "symmetry": "B1", "area_percent_of_strongest": "<1", "kinetic_energy_and_motion": "N 91%; stretches Zn–N"}, {"frequency_cm-1": 682, "symmetry": "B1", "area_percent_of_strongest": "<1", "kinetic_energy_and_motion": "N 85%; stretches Zn–N"}, {"frequency_cm-1": 699, "symmetry": "B2", "area_percent_of_strongest": "<1", "kinetic_energy_and_motion": "N 87%; stretches Zn–N"}, {"frequency_cm-1": 716, "symmetry": "A2", "area_percent_of_strongest": "<1", "kinetic_energy_and_motion": "N 79%, Zn 21%; stretches Zn–N"}, {"frequency_cm-1": 726, "symmetry": "A1", "area_percent_of_strongest": "<1", "kinetic_energy_and_motion": "N 80%, Zn 20%; stretches Zn–N"}], "optical_modes_by_where_symmetry_allows_them": {"Raman": "12A2", "Raman and infrared": "11A1 + 11B1 + 11B2"}, "mean_electronic_permittivity": 4.34}, "ground_state": {"method": "r²SCAN", "program": "dft", "energy_above_hull_meV_per_atom": 0, "magnetic_order": "none"}, "notes_on_the_results": {"notes": ["Its lines under 50 cm⁻¹ aren't counted among the strongest, in the shares or in the efficiencies. They lie close to the laser's own line, and their areas go nearly as the inverse square of an unsure frequency. As calculated, and in percent of the strongest line above 50 cm⁻¹, those areas are 373 at 28 and 6 at 49 cm⁻¹.", "A spectrum might not resolve the strongest and the line at 117.3 cm⁻¹. As one line, they would have an efficiency of 188 × 10⁻⁹ per cm and steradian, but only vibrations that symmetry makes equal count as one line here.", "In the vibration at 118 cm⁻¹, with the largest move of an atom taken as 0.1 Å, the first-order changes of length include +0.01 to +0.03 Å for Zn–N (1.85 to 1.92 Å long, and changing most at 1.92) and −0.04 to +0.02 Å for Zn–Cl (2.42 to 2.87 Å long, and changing most at 2.75).", "For the three strongest lines above 50 cm⁻¹, the sites with at least 15% of the kinetic energy are: Zn2 (55%) and Cl (30%) in the A1 line at 118 cm⁻¹; Cl (67%) and Zn2 (25%) in the A1 line at 61 cm⁻¹; Cl (66%) and Zn2 (28%) in the A1 line at 97 cm⁻¹. An element's sites are numbered in the structure's order.", "With a least direct gap of only 2.62 eV in r²SCAN, the Raman strengths are rough, and in our test a gap of 1.2 eV gave ZnO the wrong strongest line. They grow fast as a gap narrows, so any error in the gap shows in them, and a laser of 2.33 eV that is near the real gap, or above it, gives other strengths, by resonance.", "The lowest frequency is too near zero to tell whether the crystal would distort, since for such a vibration a real one under 20 cm⁻¹ can't be told from an imaginary one.", "Polar modes are given at their transverse frequencies, with only the Raman area that is scattered within about 15 cm⁻¹ of those. Their longitudinal and oblique waves scatter at other frequencies, up to 765 cm⁻¹, and are left out of the lines, the total and the shares."]}, "run_times": {"this_property": ["r²SCAN DFPT Γ-point phonons, permittivity and Born charges with their ground state (16 atoms, 72 k-points, further k-points of its own for the field's response): 3.7 min on 16 vCPUs (AMD EPYC).", "r²SCAN DFPT Raman tensors and χ⁽²⁾ with their ground state (16 atoms, 48 k-points, 180-point k-mesh for the density and further k-points of its own for the field's response): 7.1 min on 16 vCPUs (Intel Xeon).", "Together these used 2.9 vCPU-hours."]}}